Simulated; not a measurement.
{"formula": "Ba3CaLa2Cu6O13", "space_group": "Cm", "property": "band gap and magnetic moments under pressure", "method": {"name": "r²SCAN, from cells of slightly less and more volume with the shape and atoms relaxed, at 0 K", "program": "dft", "known_error": "In our tests of r²SCAN on nine mostly stiff crystals without moments, the gap's dE/d ln V was on average 1.0 eV from the measured one and its dE/dP 7 meV per GPa, though a soft crystal's error per GPa can be many times that, and those tests say nothing of a magnet's slopes."}, "notes": ["The remaining notes are on the crystal's structure and ground state.", "r²SCAN binds monovalent Cu in oxides too weakly against divalent Cu and the metal, by about 0.1 eV for each Cu atom in our test against measurement. So it makes Cu₂O unstable against CuO and Cu, though the real one is stable.", "r²SCAN can choose the wrong magnetic order, or give one to a crystal that really has none."], "caution": "The crystal's structure or ground state is in some doubt; see the notes after the results.", "values": {"gap_slope_with_pressure_meV_per_GPa": -13.8, "gap_slope_with_log_volume_eV": 1.33, "least_direct_gap_slope_with_log_volume_eV": 6.74, "log_moment_slope_with_log_volume": 1.34, "hydrostatic_bulk_modulus_GPa": 97.0}, "structure": {"cell": {"a": 7.712, "b": 7.813, "c": 11.83, "beta": 90.33}, "sites": [["Ba", "2a", 0, 0, 0], ["Ba", "2a", -0.0035, 0, 0.3831], ["Ba", "2a", 0.4949, 0, 0.0024], ["Ca", "2a", 0.4964, 0, 0.7007], ["La", "2a", 0.4976, 0, 0.4069], ["La", "2a", 0.9951, 0, 0.6931], ["Cu", "4b", 0.2428, 0.2506, 0.5516], ["Cu", "4b", 0.2475, 0.2312, 0.2015], ["Cu", "4b", 0.2472, 0.2504, 0.8336], ["O", "2a", 0.2476, 0, 0.825], ["O", "2a", 0.249, 0, 0.5519], ["O", "2a", 0.3005, 0, 0.2335], ["O", "2a", 0.7377, 0, 0.5631], ["O", "2a", 0.7473, 0, 0.8266], ["O", "4b", 0.212, 0.2907, 0.3488], ["O", "4b", 0.2519, 0.2575, 0.0508], ["O", "4b", 0.4923, 0.2446, 0.5554], ["O", "4b", 0.4972, 0.2502, 0.8237]], "relaxed_in": "r²SCAN", "starting_structure": "a calculated one from the Materials Project"}, "ground_state": {"method": "r²SCAN", "program": "dft", "energy_above_hull_meV_per_atom": 22, "band_gap_eV": 0.29, "magnetic_order": "antiferromagnetic"}, "notes_on_the_results": {"notes": ["With 1% less and more volume (steps of 0.01 in ln V), and the shape and atoms relaxed, in the same magnetic order, the pressure changes by +0.99 and −0.95 GPa, which is a bulk modulus of 97.0 GPa. Each 1% of volume changes a by 0.22%, b by 0.20% and c by 0.57%, and the angles too.", "The r²SCAN gap changes by −14 meV when squeezed and by +13 meV when stretched, so dE/d ln V is 1.33 eV and dE/dP is −13.8 meV per GPa.", "The least direct gap changes by −68 meV when squeezed and by +67 meV when stretched, so its dE/d ln V is 6.74 eV and its dE/dP is −69.4 meV per GPa.", "The integral of the spin density's size, which is 0.17 μB per atom, changes by −1.42% when squeezed and by +1.25% when stretched, so d ln m/d ln V is 1.34.", "The remaining notes are on the crystal's structure and ground state.", "Learned potentials relaxed some other structures of this formula and put them higher, and DFT didn't calculate them, so one may still be lower.", "Without a U, the gap in r²SCAN of a compound with moments on an open d shell can be several times too narrow."]}, "run_times": {"this_property": ["r²SCAN relaxation in a fixed cell, 7 runs (25 atoms, 100 k-points, spin-polarised): from 2.9 min (3 steps) to 6.5 min (5 steps) on 16 vCPUs, summing to 30 min.", "r²SCAN single point with band energies, 3 runs (25 atoms, 100 k-points, spin-polarised): from 3.7 min (bands at 229 k-points) to 5.7 min (bands at 187 k-points) on 16 vCPUs (Intel Xeon), summing to 13 min.", "Together these used 12 vCPU-hours."]}}